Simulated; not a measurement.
{"material": "amorphous Ba₀.₆Ga₀.₄O₁.₂ on 4H-SiC", "family": "amorphous insulators on GaN and silicon carbide", "design": {"channel": "4H-SiC", "host": "Ba", "guest": "Ga", "share": 0.4, "nitrogen": 0}, "what": "one periodic stack of amorphous Ba₀.₆Ga₀.₄O₁.₂ and 4H-SiC(0001), with two interfaces", "formula": "Ba27Ga18C120H24O66Si120", "method": "Quenched from the melt with the learned potential PET-MAD, and partly relaxed in r²SCAN with the channel's inner planes held. The barriers use this stack's line-up, HSE06 edges for the channel, and dielectric-dependent PBE0 edges for the vibrating glass. The channel is two mirrored halves, whose backs are capped with hydrogen and face each other across a gap.", "check_against_measurements": {"summary": "Barriers for holes were compared with 18 photoemission values from three groups, mostly of simple oxides on GaN. A change of insulator within one group's values was 0.63 eV off, against 1.03 eV for predicting no change, but among the metal oxides alone it was hardly better than predicting no change. Barriers for electrons failed the same check (1.6 eV off, no better than no change), and oxynitrides, the interface's own dipole and the other properties are unchecked.", "properties": {"barrier for holes": {"bar": "missed, with an error in a change of 0.63 eV, where 0.5 was allowed and predicting no change gives 1.03", "least_change_taken_as_resolved": "0.65 eV"}}, "failed": {"barrier for electrons": "an error in a change of 1.63 eV, against a bar of 0.50 and 1.60 for predicting no change"}}, "known_limit": "Against 12 measured cases on GaN and SiC, ten of this method's conduction edges were within about 0.8 eV, as often high as low. MgO's was about 3 eV too low, and that of an oxide of Al and Ti 1.5 eV too high. So a change in the barrier for electrons between insulators was no better than predicting none.", "caveats": ["By our own rule, a cell is partly crystallised if its cations' strongest Bragg peak is over half a perfect crystal's. Glassy ones have 0.15 to 0.4 of it, and some lie between.", "The hybrid's gaps of these glasses can miss those of real films by about 2 eV either way. Silica's is 9.9 eV against a measured 8.9 (Afanas'ev and Stesmans, 2000), and MgO's barriers on GaN are 2.3 eV for holes and 0.1 for electrons, against a measured 1.2 and 2.8 (Supardan and colleagues, 2019)."], "quench_ps": 13.8, "partly_crystallised": false, "strongest_bragg_peak_of_the_cations": 0.205, "barriers_ev": {"electrons": -0.874, "holes": 2.614}, "r2scan_gap_at_one_k_point_ev": 1.599, "largest_force_left_ev_angstrom": 0.038, "structure_from_learned_potential": {"lattice_angstrom": [[9.228, 5.328, 0.0], [-9.228, 5.328, 0.0], [0.0, 0.0, 50.451]], "sites_fractional": [["Si", 0.998, 0.5014, 0.5423], ["Si", 0.1673, 0.8326, 0.5411], ["Si", 0.0065, 0.0018, 0.5448], ["Si", 0.1648, 0.3327, 0.5449], ["Si", 0.3285, 0.6623, 0.5453], ["Si", 0.3365, 0.1718, 0.5433], ["Si", 0.5011, 0.5043, 0.5408], ["Si", 0.6688, 0.8412, 0.5424], ["Si", 0.4966, 0.9994, 0.546], ["Si", 0.6665, 0.3422, 0.544], ["Si", 0.8362, 0.6703, 0.5398], ["Si", 0.8345, 0.1698, 0.5463], ["C", 0.1666, 0.6655, 0.5302], ["C", 0.3341, 0.0019, 0.5311], ["C", 0.1679, 0.1688, 0.5312], ["C", 0.3311, 0.4995, 0.531], ["C", 0.4971, 0.8334, 0.532], ["C", 0.5008, 0.3372, 0.5299], ["C", 0.6694, 0.6727, 0.5297], ["C", 0.8382, 0.0056, 0.5318], ["C", 0.6657, 0.1689, 0.533], ["C", 0.8338, 0.5026, 0.5296], ["C", 0.0023, 0.8361, 0.5296], ["C", 0.9988, 0.3343, 0.5318], ["Si", 0.167, 0.6661, 0.4932], ["Si", 0.3341, 0.0006, 0.4936], ["Si", 0.1667, 0.1672, 0.4939], ["Si", 0.3321, 0.4996, 0.4936], ["Si", 0.499, 0.8335, 0.4941], ["Si", 0.4998, 0.3334, 0.4931], ["Si", 0.667, 0.6679, 0.4926], ["Si", 0.8346, 0.0018, 0.494], ["Si", 0.6664, 0.1666, 0.4946], ["Si", 0.8333, 0.4998, 0.4927], ["Si", 0.0006, 0.8344, 0.4927], ["Si", 0.9995, 0.3329, 0.494], ["C", 0.1667, 0.5, 0.4809], ["C", 0.3333, 0.8333, 0.4809], ["C", 0.1667, 1.0, 0.4809], ["C", 0.3333, 0.3333, 0.4809], ["C", 0.5, 0.6667, 0.4809], ["C", 0.5, 0.1667, 0.4809], ["C", 0.6667, 0.5, 0.4809], ["C", 0.8333, 0.8333, 0.4809], ["C", 0.6667, 1.0, 0.4809], ["C", 0.8333, 0.3333, 0.4809], ["C", 0.0, 0.6667, 0.4809], ["C", 0.0, 0.1667, 0.4809], ["Si", 0.1667, 0.5, 0.4434], ["Si", 0.3333, 0.8333, 0.4434], ["Si", 0.1667, 1.0, 0.4434], ["Si", 0.3333, 0.3333, 0.4434], ["Si", 0.5, 0.6667, 0.4434], ["Si", 0.5, 0.1667, 0.4434], ["Si", 0.6667, 0.5, 0.4434], ["Si", 0.8333, 0.8333, 0.4434], ["Si", 0.6667, 1.0, 0.4434], ["Si", 0.8333, 0.3333, 0.4434], ["Si", 0.0, 0.6667, 0.4434], ["Si", 0.0, 0.1667, 0.4434], ["C", 0.1667, 0.6667, 0.4309], ["C", 0.3333, 0.0, 0.4309], ["C", 0.1667, 0.1667, 0.4309], ["C", 0.3333, 0.5, 0.4309], ["C", 0.5, 0.8333, 0.4309], ["C", 0.5, 0.3333, 0.4309], ["C", 0.6667, 0.6667, 0.4309], ["C", 0.8333, 0.0, 0.4309], ["C", 0.6667, 0.1667, 0.4309], ["C", 0.8333, 0.5, 0.4309], ["C", 0.0, 0.8333, 0.4309], ["C", 0.0, 0.3333, 0.4309], ["Si", 0.1667, 0.6667, 0.3935], ["Si", 0.3333, 0.0, 0.3935], ["Si", 0.1667, 0.1667, 0.3935], ["Si", 0.3333, 0.5, 0.3935], ["Si", 0.5, 0.8333, 0.3935], ["Si", 0.5, 0.3333, 0.3935], ["Si", 0.6667, 0.6667, 0.3935], ["Si", 0.8333, 0.0, 0.3935], ["Si", 0.6667, 0.1667, 0.3935], ["Si", 0.8333, 0.5, 0.3935], ["Si", 0.0, 0.8333, 0.3935], ["Si", 0.0, 0.3333, 0.3935], ["C", 1.0, 0.5, 0.3811], ["C", 0.1667, 0.8333, 0.3811], ["C", 0.0, 0.0, 0.3811], ["C", 0.1667, 0.3333, 0.3811], ["C", 0.3333, 0.6667, 0.3811], ["C", 0.3333, 0.1667, 0.3811], ["C", 0.5, 0.5, 0.3811], ["C", 0.6667, 0.8333, 0.3811], ["C", 0.5, 1.0, 0.3811], ["C", 0.6667, 0.3333, 0.3811], ["C", 0.8333, 0.6667, 0.3811], ["C", 0.8333, 0.1667, 0.3811], ["Si", 1.0, 0.5, 0.3436], ["Si", 0.1667, 0.8333, 0.3436], ["Si", 0.0, 0.0, 0.3436], ["Si", 0.1667, 0.3333, 0.3436], ["Si", 0.3333, 0.6667, 0.3436], ["Si", 0.3333, 0.1667, 0.3436], ["Si", 0.5, 0.5, 0.3436], ["Si", 0.6667, 0.8333, 0.3436], ["Si", 0.5, 1.0, 0.3436], ["Si", 0.6667, 0.3333, 0.3436], ["Si", 0.8333, 0.6667, 0.3436], ["Si", 0.8333, 0.1667, 0.3436], ["C", 0.1667, 0.6667, 0.3311], ["C", 0.3333, 0.0, 0.3311], ["C", 0.1667, 0.1667, 0.3311], ["C", 0.3333, 0.5, 0.3311], ["C", 0.5, 0.8333, 0.3311], ["C", 0.5, 0.3333, 0.3311], ["C", 0.6667, 0.6667, 0.3311], ["C", 0.8333, 0.0, 0.3311], ["C", 0.6667, 0.1667, 0.3311], ["C", 0.8333, 0.5, 0.3311], ["C", 0.0, 0.8333, 0.3311], ["C", 0.0, 0.3333, 0.3311], ["H", 0.1667, 0.6667, 0.3098], ["H", 0.3333, 0.0, 0.3098], ["H", 0.1667, 0.1667, 0.3098], ["H", 0.3333, 0.5, 0.3098], ["H", 0.5, 0.8333, 0.3098], ["H", 0.5, 0.3333, 0.3098], ["H", 0.6667, 0.6667, 0.3098], ["H", 0.8333, 0.0, 0.3098], ["H", 0.6667, 0.1667, 0.3098], ["H", 0.8333, 0.5, 0.3098], ["H", 0.0, 0.8333, 0.3098], ["H", 0.0, 0.3333, 0.3098], ["Si", 0.0003, 0.5012, 0.001], ["Si", 0.1686, 0.8353, 0.9968], ["Si", 0.9974, 0.9995, 0.9977], ["Si", 0.1665, 0.3325, 0.0018], ["Si", 0.3338, 0.6623, 0.9971], ["Si", 0.3323, 0.1707, 0.9979], ["Si", 0.5051, 0.5045, 0.9993], ["Si", 0.6662, 0.8332, 0.0091], ["Si", 0.501, 0.0012, 0.9986], ["Si", 0.6653, 0.335, 0.9993], ["Si", 0.839, 0.6722, 0.0004], ["Si", 0.8324, 0.1711, 0.0007], ["C", 0.1693, 0.6682, 0.0111], ["C", 0.3341, 0.0018, 0.0109], ["C", 0.1634, 0.1638, 0.0122], ["C", 0.3357, 0.5007, 0.0124], ["C", 0.4975, 0.8316, 0.0122], ["C", 0.5006, 0.3355, 0.0121], ["C", 0.6713, 0.6691, 0.0136], ["C", 0.8331, 0.0031, 0.0126], ["C", 0.6657, 0.1685, 0.0123], ["C", 0.8333, 0.5019, 0.0126], ["C", 0.0035, 0.8374, 0.0118], ["C", 0.9991, 0.3346, 0.0135], ["Si", 0.1673, 0.6672, 0.049], ["Si", 0.3331, 0.0007, 0.0487], ["Si", 0.1666, 0.1654, 0.0494], ["Si", 0.3335, 0.5, 0.0495], ["Si", 0.4979, 0.8328, 0.0504], ["Si", 0.4994, 0.3329, 0.0493], ["Si", 0.6674, 0.6658, 0.051], ["Si", 0.8348, 0.0016, 0.0507], ["Si", 0.6659, 0.1675, 0.0496], ["Si", 0.8334, 0.5003, 0.0499], ["Si", 0.002, 0.8347, 0.0492], ["Si", 0.9998, 0.334, 0.0504], ["C", 0.1667, 0.5, 0.0623], ["C", 0.3333, 0.8333, 0.0623], ["C", 0.1667, 1.0, 0.0623], ["C", 0.3333, 0.3333, 0.0623], ["C", 0.5, 0.6667, 0.0623], ["C", 0.5, 0.1667, 0.0623], ["C", 0.6667, 0.5, 0.0623], ["C", 0.8333, 0.8333, 0.0623], ["C", 0.6667, 1.0, 0.0623], ["C", 0.8333, 0.3333, 0.0623], ["C", 0.0, 0.6667, 0.0623], ["C", 0.0, 0.1667, 0.0623], ["Si", 0.1667, 0.5, 0.0998], ["Si", 0.3333, 0.8333, 0.0998], ["Si", 0.1667, 1.0, 0.0998], ["Si", 0.3333, 0.3333, 0.0998], ["Si", 0.5, 0.6667, 0.0998], ["Si", 0.5, 0.1667, 0.0998], ["Si", 0.6667, 0.5, 0.0998], ["Si", 0.8333, 0.8333, 0.0998], ["Si", 0.6667, 1.0, 0.0998], ["Si", 0.8333, 0.3333, 0.0998], ["Si", 0.0, 0.6667, 0.0998], ["Si", 0.0, 0.1667, 0.0998], ["C", 0.1667, 0.6667, 0.1123], ["C", 0.3333, 0.0, 0.1123], ["C", 0.1667, 0.1667, 0.1123], ["C", 0.3333, 0.5, 0.1123], ["C", 0.5, 0.8333, 0.1123], ["C", 0.5, 0.3333, 0.1123], ["C", 0.6667, 0.6667, 0.1123], ["C", 0.8333, 0.0, 0.1123], ["C", 0.6667, 0.1667, 0.1123], ["C", 0.8333, 0.5, 0.1123], ["C", 0.0, 0.8333, 0.1123], ["C", 0.0, 0.3333, 0.1123], ["Si", 0.1667, 0.6667, 0.1497], ["Si", 0.3333, 0.0, 0.1497], ["Si", 0.1667, 0.1667, 0.1497], ["Si", 0.3333, 0.5, 0.1497], ["Si", 0.5, 0.8333, 0.1497], ["Si", 0.5, 0.3333, 0.1497], ["Si", 0.6667, 0.6667, 0.1497], ["Si", 0.8333, 0.0, 0.1497], ["Si", 0.6667, 0.1667, 0.1497], ["Si", 0.8333, 0.5, 0.1497], ["Si", 0.0, 0.8333, 0.1497], ["Si", 0.0, 0.3333, 0.1497], ["C", 1.0, 0.5, 0.1621], ["C", 0.1667, 0.8333, 0.1621], ["C", 0.0, 0.0, 0.1621], ["C", 0.1667, 0.3333, 0.1621], ["C", 0.3333, 0.6667, 0.1621], ["C", 0.3333, 0.1667, 0.1621], ["C", 0.5, 0.5, 0.1621], ["C", 0.6667, 0.8333, 0.1621], ["C", 0.5, 1.0, 0.1621], ["C", 0.6667, 0.3333, 0.1621], ["C", 0.8333, 0.6667, 0.1621], ["C", 0.8333, 0.1667, 0.1621], ["Si", 1.0, 0.5, 0.1996], ["Si", 0.1667, 0.8333, 0.1996], ["Si", 0.0, 0.0, 0.1996], ["Si", 0.1667, 0.3333, 0.1996], ["Si", 0.3333, 0.6667, 0.1996], ["Si", 0.3333, 0.1667, 0.1996], ["Si", 0.5, 0.5, 0.1996], ["Si", 0.6667, 0.8333, 0.1996], ["Si", 0.5, 1.0, 0.1996], ["Si", 0.6667, 0.3333, 0.1996], ["Si", 0.8333, 0.6667, 0.1996], ["Si", 0.8333, 0.1667, 0.1996], ["C", 0.1667, 0.6667, 0.2121], ["C", 0.3333, 0.0, 0.2121], ["C", 0.1667, 0.1667, 0.2121], ["C", 0.3333, 0.5, 0.2121], ["C", 0.5, 0.8333, 0.2121], ["C", 0.5, 0.3333, 0.2121], ["C", 0.6667, 0.6667, 0.2121], ["C", 0.8333, 0.0, 0.2121], ["C", 0.6667, 0.1667, 0.2121], ["C", 0.8333, 0.5, 0.2121], ["C", 0.0, 0.8333, 0.2121], ["C", 0.0, 0.3333, 0.2121], ["H", 0.1667, 0.6667, 0.2333], ["H", 0.3333, 0.0, 0.2333], ["H", 0.1667, 0.1667, 0.2333], ["H", 0.3333, 0.5, 0.2333], ["H", 0.5, 0.8333, 0.2333], ["H", 0.5, 0.3333, 0.2333], ["H", 0.6667, 0.6667, 0.2333], ["H", 0.8333, 0.0, 0.2333], ["H", 0.6667, 0.1667, 0.2333], ["H", 0.8333, 0.5, 0.2333], ["H", 0.0, 0.8333, 0.2333], ["H", 0.0, 0.3333, 0.2333], ["Ba", 0.2849, 0.0047, 0.8026], ["O", 0.8391, 0.6752, 0.5737], ["O", 0.9111, 0.4315, 0.7169], ["O", 0.155, 0.8165, 0.5736], ["O", 0.886, 0.5711, 0.9197], ["Ba", 0.2558, 0.9942, 0.6077], ["Ba", 0.3533, 0.4062, 0.9362], ["O", 0.8398, 0.6694, 0.9681], ["O", 0.0218, 0.7917, 0.8049], ["O", 0.8768, 0.6789, 0.7427], ["O", 0.6751, 0.3433, 0.9666], ["O", 0.825, 0.2529, 0.8641], ["Ga", 0.1514, 0.2623, 0.8106], ["O", 0.2969, 0.8982, 0.8983], ["O", 0.1268, 0.099, 0.723], ["Ga", 0.3884, 0.2618, 0.8573], ["Ga", 0.1143, 0.8069, 0.6571], ["O", 0.9493, 0.1581, 0.6682], ["O", 0.4363, 0.1191, 0.8475], ["O", 0.6964, 0.4664, 0.6994], ["O", 0.3555, 0.2649, 0.8927], ["O", 0.6513, 0.7645, 0.7956], ["Ga", 0.8256, 0.5067, 0.9523], ["Ga", 0.7768, 0.1476, 0.6639], ["O", 0.3842, 0.3786, 0.7578], ["Ba", 0.4641, 0.7835, 0.6149], ["O", 0.6518, 0.0015, 0.6435], ["Ga", 0.2952, 0.493, 0.7667], ["O", 0.9512, 0.5155, 0.8306], ["O", 0.6746, 0.8397, 0.5752], ["O", 0.9361, 0.7386, 0.8623], ["Ba", 0.6825, 0.926, 0.9437], ["Ba", 0.3893, 0.6477, 0.8409], ["Ba", 0.0825, 0.4402, 0.6133], ["O", 0.3035, 0.8589, 0.6584], ["Ba", 0.0881, 0.2237, 0.8853], ["O", 0.6959, 0.8984, 0.7409], ["Ba", 0.1145, 0.3952, 0.6943], ["O", 0.5347, 0.4373, 0.8446], ["O", 0.3013, 0.5242, 0.6465], ["Ba", 0.011, 0.8599, 0.9292], ["O", 0.4843, 0.9912, 0.5785], ["Ba", 0.6712, 0.1545, 0.8197], ["O", 0.2726, 0.4596, 0.8025], ["O", 0.0254, 0.6859, 0.6253], ["Ba", 0.19, 0.6622, 0.9267], ["O", 0.835, 0.9837, 0.8848], ["O", 0.9819, 0.7119, 0.6845], ["Ba", 0.4581, 0.1208, 0.9298], ["Ba", 0.364, 0.3672, 0.6068], ["Ba", 0.3427, 0.1729, 0.6861], ["O", 0.3486, 0.1819, 0.5752], ["Ba", 0.9088, 0.8923, 0.7682], ["O", 0.6655, 0.1412, 0.6961], ["Ba", 0.6599, 0.2049, 0.6062], ["O", 0.6797, 0.7125, 0.6216], ["O", 0.0201, 0.9915, 0.5766], ["O", 0.985, 0.4854, 0.9677], ["O", 0.1535, 0.3312, 0.9699], ["Ba", 0.9749, 0.5353, 0.7777], ["O", 0.5929, 0.683, 0.6788], ["Ba", 0.7311, 0.1654, 0.7485], ["Ga", 0.4373, 0.5074, 0.6668], ["Ba", 0.7648, 0.4724, 0.8758], ["O", 0.2501, 0.8065, 0.8399], ["Ba", 0.4927, 0.8533, 0.6876], ["O", 0.5159, 0.9942, 0.9672], ["Ga", 0.3777, 0.9431, 0.8658], ["O", 0.9865, 0.5103, 0.5751], ["O", 0.3513, 0.408, 0.698], ["O", 0.1588, 0.3305, 0.577], ["Ga", 0.5654, 0.8294, 0.7704], ["O", 0.5334, 0.9765, 0.781], ["O", 0.2113, 0.1849, 0.8373], ["O", 0.332, 0.1868, 0.9663], ["O", 0.5542, 0.9394, 0.8598], ["O", 0.1229, 0.3656, 0.749], ["Ga", 0.1931, 0.2306, 0.7495], ["O", 0.9687, 0.2353, 0.8182], ["Ga", 0.9911, 0.3767, 0.8436], ["O", 0.3997, 0.6754, 0.7541], ["Ga", 0.9985, 0.3237, 0.9525], ["O", 0.967, 0.9879, 0.9662], ["Ba", 0.5757, 0.5878, 0.7268], ["O", 0.3115, 0.6462, 0.5772], ["O", 0.6704, 0.3707, 0.5753], ["Ba", 0.5878, 0.479, 0.7968], ["Ga", 0.9948, 0.672, 0.5896], ["O", 0.5191, 0.5268, 0.5732], ["O", 0.1632, 0.8307, 0.9648], ["O", 0.533, 0.533, 0.9684], ["O", 0.4797, 0.3704, 0.6514], ["Ba", 0.7525, 0.5682, 0.6493], ["Ba", 0.885, 0.0038, 0.6138], ["O", 0.7237, 0.3442, 0.7824], ["Ga", 0.0475, 0.7175, 0.8373], ["O", 0.1364, 0.1375, 0.7826], ["Ba", 0.9198, 0.9355, 0.6925], ["O", 0.3433, 0.6626, 0.9654], ["Ga", 0.7579, 0.3396, 0.6919], ["O", 0.8399, 0.1746, 0.9682], ["O", 0.1024, 0.974, 0.6535], ["O", 0.8137, 0.3379, 0.6567], ["O", 0.6643, 0.0932, 0.9133], ["Ba", 0.8591, 0.8939, 0.8406], ["O", 0.1628, 0.4561, 0.8603], ["Ga", 0.6794, 0.679, 0.5872], ["Ga", 0.8911, 0.5957, 0.7132], ["Ga", 0.7175, 0.0659, 0.8813], ["O", 0.8374, 0.1713, 0.5789], ["O", 0.0788, 0.3785, 0.9209]]}, "structure_after_r2scan": {"lattice_angstrom": [[9.228, 5.328, 0.0], [-9.228, 5.328, 0.0], [0.0, 0.0, 50.451]], "sites_fractional": [["Si", 0.9969, 0.4985, 0.5417], ["Si", 0.1655, 0.8298, 0.541], ["Si", 0.0056, 0.9995, 0.5447], ["Si", 0.1648, 0.3301, 0.5443], ["Si", 0.3263, 0.6591, 0.5445], ["Si", 0.3355, 0.1691, 0.5431], ["Si", 0.4991, 0.5015, 0.5405], ["Si", 0.6677, 0.8375, 0.5425], ["Si", 0.495, 0.9959, 0.5456], ["Si", 0.6654, 0.3402, 0.5441], ["Si", 0.8353, 0.668, 0.5395], ["Si", 0.8345, 0.1674, 0.5462], ["C", 0.1652, 0.6637, 0.53], ["C", 0.3327, 0.9993, 0.5312], ["C", 0.1671, 0.1662, 0.5311], ["C", 0.3302, 0.4973, 0.5306], ["C", 0.4966, 0.8308, 0.532], ["C", 0.4999, 0.335, 0.53], ["C", 0.6682, 0.67, 0.5298], ["C", 0.8368, 0.0026, 0.5321], ["C", 0.665, 0.1669, 0.5334], ["C", 0.8325, 0.5002, 0.5296], ["C", 0.0012, 0.834, 0.5296], ["C", 0.9985, 0.332, 0.5316], ["Si", 0.1667, 0.6658, 0.493], ["Si", 0.3336, 1.0, 0.4935], ["Si", 0.1666, 0.1666, 0.4937], ["Si", 0.332, 0.499, 0.4934], ["Si", 0.499, 0.8329, 0.494], ["Si", 0.4997, 0.3331, 0.493], ["Si", 0.667, 0.6675, 0.4926], ["Si", 0.8344, 0.0013, 0.494], ["Si", 0.6663, 0.1664, 0.4946], ["Si", 0.833, 0.4994, 0.4926], ["Si", 0.0005, 0.8341, 0.4927], ["Si", 0.9995, 0.3325, 0.4938], ["C", 0.1667, 0.5, 0.4809], ["C", 0.3333, 0.8333, 0.4809], ["C", 0.1667, 1.0, 0.4809], ["C", 0.3333, 0.3333, 0.4809], ["C", 0.5, 0.6667, 0.4809], ["C", 0.5, 0.1667, 0.4809], ["C", 0.6667, 0.5, 0.4809], ["C", 0.8333, 0.8333, 0.4809], ["C", 0.6667, 1.0, 0.4809], ["C", 0.8333, 0.3333, 0.4809], ["C", 0.0, 0.6667, 0.4809], ["C", 0.0, 0.1667, 0.4809], ["Si", 0.1667, 0.5, 0.4434], ["Si", 0.3333, 0.8333, 0.4434], ["Si", 0.1667, 1.0, 0.4434], ["Si", 0.3333, 0.3333, 0.4434], ["Si", 0.5, 0.6667, 0.4434], ["Si", 0.5, 0.1667, 0.4434], ["Si", 0.6667, 0.5, 0.4434], ["Si", 0.8333, 0.8333, 0.4434], ["Si", 0.6667, 1.0, 0.4434], ["Si", 0.8333, 0.3333, 0.4434], ["Si", 0.0, 0.6667, 0.4434], ["Si", 0.0, 0.1667, 0.4434], ["C", 0.1667, 0.6667, 0.4309], ["C", 0.3333, 0.0, 0.4309], ["C", 0.1667, 0.1667, 0.4309], ["C", 0.3333, 0.5, 0.4309], ["C", 0.5, 0.8333, 0.4309], ["C", 0.5, 0.3333, 0.4309], ["C", 0.6667, 0.6667, 0.4309], ["C", 0.8333, 0.0, 0.4309], ["C", 0.6667, 0.1667, 0.4309], ["C", 0.8333, 0.5, 0.4309], ["C", 0.0, 0.8333, 0.4309], ["C", 0.0, 0.3333, 0.4309], ["Si", 0.1667, 0.6667, 0.3935], ["Si", 0.3333, 0.0, 0.3935], ["Si", 0.1667, 0.1667, 0.3935], ["Si", 0.3333, 0.5, 0.3935], ["Si", 0.5, 0.8333, 0.3935], ["Si", 0.5, 0.3333, 0.3935], ["Si", 0.6667, 0.6667, 0.3935], ["Si", 0.8333, 0.0, 0.3935], ["Si", 0.6667, 0.1667, 0.3935], ["Si", 0.8333, 0.5, 0.3935], ["Si", 0.0, 0.8333, 0.3935], ["Si", 0.0, 0.3333, 0.3935], ["C", 1.0, 0.5, 0.3811], ["C", 0.1667, 0.8333, 0.3811], ["C", 0.0, 0.0, 0.3811], ["C", 0.1667, 0.3333, 0.3811], ["C", 0.3333, 0.6667, 0.3811], ["C", 0.3333, 0.1667, 0.3811], ["C", 0.5, 0.5, 0.3811], ["C", 0.6667, 0.8333, 0.3811], ["C", 0.5, 1.0, 0.3811], ["C", 0.6667, 0.3333, 0.3811], ["C", 0.8333, 0.6667, 0.3811], ["C", 0.8333, 0.1667, 0.3811], ["Si", 1.0, 0.5, 0.3436], ["Si", 0.1667, 0.8333, 0.3436], ["Si", 0.0, 0.0, 0.3436], ["Si", 0.1667, 0.3333, 0.3436], ["Si", 0.3333, 0.6667, 0.3436], ["Si", 0.3333, 0.1667, 0.3436], ["Si", 0.5, 0.5, 0.3436], ["Si", 0.6667, 0.8333, 0.3436], ["Si", 0.5, 1.0, 0.3436], ["Si", 0.6667, 0.3333, 0.3436], ["Si", 0.8333, 0.6667, 0.3436], ["Si", 0.8333, 0.1667, 0.3436], ["C", 0.1667, 0.6667, 0.3311], ["C", 0.3333, 0.0, 0.3311], ["C", 0.1667, 0.1667, 0.3311], ["C", 0.3333, 0.5, 0.3311], ["C", 0.5, 0.8333, 0.3311], ["C", 0.5, 0.3333, 0.3311], ["C", 0.6667, 0.6667, 0.3311], ["C", 0.8333, 0.0, 0.3311], ["C", 0.6667, 0.1667, 0.3311], ["C", 0.8333, 0.5, 0.3311], ["C", 0.0, 0.8333, 0.3311], ["C", 0.0, 0.3333, 0.3311], ["H", 0.1667, 0.6667, 0.3098], ["H", 0.3333, 0.0, 0.3098], ["H", 0.1667, 0.1667, 0.3098], ["H", 0.3333, 0.5, 0.3098], ["H", 0.5, 0.8333, 0.3098], ["H", 0.5, 0.3333, 0.3098], ["H", 0.6667, 0.6667, 0.3098], ["H", 0.8333, 0.0, 0.3098], ["H", 0.6667, 0.1667, 0.3098], ["H", 0.8333, 0.5, 0.3098], ["H", 0.0, 0.8333, 0.3098], ["H", 0.0, 0.3333, 0.3098], ["Si", 0.9993, 0.4989, 0.001], ["Si", 0.1681, 0.8337, 0.997], ["Si", 0.9962, 0.9975, 0.998], ["Si", 0.1662, 0.3316, 0.0016], ["Si", 0.335, 0.662, 0.9975], ["Si", 0.3317, 0.1683, 0.9979], ["Si", 0.5043, 0.5028, 0.9995], ["Si", 0.6657, 0.8317, 0.0092], ["Si", 0.5006, 1.0, 0.9992], ["Si", 0.6634, 0.3319, 0.9996], ["Si", 0.8377, 0.6698, 0.0006], ["Si", 0.8314, 0.1688, 0.0008], ["C", 0.1685, 0.6665, 0.0109], ["C", 0.3334, 0.0003, 0.0109], ["C", 0.1634, 0.163, 0.0119], ["C", 0.3351, 0.4991, 0.0123], ["C", 0.4975, 0.8308, 0.0126], ["C", 0.4994, 0.3334, 0.012], ["C", 0.6703, 0.6673, 0.0135], ["C", 0.8326, 0.0016, 0.0127], ["C", 0.6654, 0.167, 0.0125], ["C", 0.8323, 0.4996, 0.0125], ["C", 0.0028, 0.8354, 0.0118], ["C", 0.999, 0.3331, 0.0133], ["Si", 0.1671, 0.6666, 0.049], ["Si", 0.333, 0.0005, 0.0488], ["Si", 0.1665, 0.1651, 0.0493], ["Si", 0.3334, 0.4995, 0.0495], ["Si", 0.4981, 0.8325, 0.0505], ["Si", 0.499, 0.3325, 0.0493], ["Si", 0.6672, 0.6657, 0.051], ["Si", 0.8343, 0.0012, 0.0508], ["Si", 0.6659, 0.1673, 0.0497], ["Si", 0.8333, 0.4999, 0.0498], ["Si", 0.0018, 0.8343, 0.0492], ["Si", 0.9996, 0.3337, 0.0503], ["C", 0.1667, 0.5, 0.0623], ["C", 0.3333, 0.8333, 0.0623], ["C", 0.1667, 1.0, 0.0623], ["C", 0.3333, 0.3333, 0.0623], ["C", 0.5, 0.6667, 0.0623], ["C", 0.5, 0.1667, 0.0623], ["C", 0.6667, 0.5, 0.0623], ["C", 0.8333, 0.8333, 0.0623], ["C", 0.6667, 1.0, 0.0623], ["C", 0.8333, 0.3333, 0.0623], ["C", 0.0, 0.6667, 0.0623], ["C", 0.0, 0.1667, 0.0623], ["Si", 0.1667, 0.5, 0.0998], ["Si", 0.3333, 0.8333, 0.0998], ["Si", 0.1667, 1.0, 0.0998], ["Si", 0.3333, 0.3333, 0.0998], ["Si", 0.5, 0.6667, 0.0998], ["Si", 0.5, 0.1667, 0.0998], ["Si", 0.6667, 0.5, 0.0998], ["Si", 0.8333, 0.8333, 0.0998], ["Si", 0.6667, 1.0, 0.0998], ["Si", 0.8333, 0.3333, 0.0998], ["Si", 0.0, 0.6667, 0.0998], ["Si", 0.0, 0.1667, 0.0998], ["C", 0.1667, 0.6667, 0.1123], ["C", 0.3333, 0.0, 0.1123], ["C", 0.1667, 0.1667, 0.1123], ["C", 0.3333, 0.5, 0.1123], ["C", 0.5, 0.8333, 0.1123], ["C", 0.5, 0.3333, 0.1123], ["C", 0.6667, 0.6667, 0.1123], ["C", 0.8333, 0.0, 0.1123], ["C", 0.6667, 0.1667, 0.1123], ["C", 0.8333, 0.5, 0.1123], ["C", 0.0, 0.8333, 0.1123], ["C", 0.0, 0.3333, 0.1123], ["Si", 0.1667, 0.6667, 0.1497], ["Si", 0.3333, 0.0, 0.1497], ["Si", 0.1667, 0.1667, 0.1497], ["Si", 0.3333, 0.5, 0.1497], ["Si", 0.5, 0.8333, 0.1497], ["Si", 0.5, 0.3333, 0.1497], ["Si", 0.6667, 0.6667, 0.1497], ["Si", 0.8333, 0.0, 0.1497], ["Si", 0.6667, 0.1667, 0.1497], ["Si", 0.8333, 0.5, 0.1497], ["Si", 0.0, 0.8333, 0.1497], ["Si", 0.0, 0.3333, 0.1497], ["C", 1.0, 0.5, 0.1621], ["C", 0.1667, 0.8333, 0.1621], ["C", 0.0, 0.0, 0.1621], ["C", 0.1667, 0.3333, 0.1621], ["C", 0.3333, 0.6667, 0.1621], ["C", 0.3333, 0.1667, 0.1621], ["C", 0.5, 0.5, 0.1621], ["C", 0.6667, 0.8333, 0.1621], ["C", 0.5, 1.0, 0.1621], ["C", 0.6667, 0.3333, 0.1621], ["C", 0.8333, 0.6667, 0.1621], ["C", 0.8333, 0.1667, 0.1621], ["Si", 1.0, 0.5, 0.1996], ["Si", 0.1667, 0.8333, 0.1996], ["Si", 0.0, 0.0, 0.1996], ["Si", 0.1667, 0.3333, 0.1996], ["Si", 0.3333, 0.6667, 0.1996], ["Si", 0.3333, 0.1667, 0.1996], ["Si", 0.5, 0.5, 0.1996], ["Si", 0.6667, 0.8333, 0.1996], ["Si", 0.5, 1.0, 0.1996], ["Si", 0.6667, 0.3333, 0.1996], ["Si", 0.8333, 0.6667, 0.1996], ["Si", 0.8333, 0.1667, 0.1996], ["C", 0.1667, 0.6667, 0.2121], ["C", 0.3333, 0.0, 0.2121], ["C", 0.1667, 0.1667, 0.2121], ["C", 0.3333, 0.5, 0.2121], ["C", 0.5, 0.8333, 0.2121], ["C", 0.5, 0.3333, 0.2121], ["C", 0.6667, 0.6667, 0.2121], ["C", 0.8333, 0.0, 0.2121], ["C", 0.6667, 0.1667, 0.2121], ["C", 0.8333, 0.5, 0.2121], ["C", 0.0, 0.8333, 0.2121], ["C", 0.0, 0.3333, 0.2121], ["H", 0.1667, 0.6667, 0.2333], ["H", 0.3333, 0.0, 0.2333], ["H", 0.1667, 0.1667, 0.2333], ["H", 0.3333, 0.5, 0.2333], ["H", 0.5, 0.8333, 0.2333], ["H", 0.5, 0.3333, 0.2333], ["H", 0.6667, 0.6667, 0.2333], ["H", 0.8333, 0.0, 0.2333], ["H", 0.6667, 0.1667, 0.2333], ["H", 0.8333, 0.5, 0.2333], ["H", 0.0, 0.8333, 0.2333], ["H", 0.0, 0.3333, 0.2333], ["Ba", 0.2929, 0.968, 0.8031], ["O", 0.8388, 0.6735, 0.5736], ["O", 0.9085, 0.4001, 0.7164], ["O", 0.152, 0.8107, 0.5737], ["O", 0.8743, 0.5578, 0.9197], ["Ba", 0.2519, 0.989, 0.6071], ["Ba", 0.3549, 0.3917, 0.9373], ["O", 0.8382, 0.6646, 0.9681], ["O", 0.0357, 0.749, 0.8032], ["O", 0.8809, 0.6463, 0.7427], ["O", 0.6697, 0.3359, 0.9667], ["O", 0.8361, 0.2135, 0.8636], ["Ga", 0.1563, 0.2204, 0.8111], ["O", 0.3086, 0.8727, 0.8981], ["O", 0.1231, 0.0638, 0.7226], ["Ga", 0.3879, 0.2231, 0.8581], ["Ga", 0.1058, 0.7844, 0.6558], ["O", 0.9315, 0.1208, 0.6709], ["O", 0.4422, 0.0844, 0.848], ["O", 0.6981, 0.4435, 0.6989], ["O", 0.3536, 0.2348, 0.8932], ["O", 0.6502, 0.7211, 0.7963], ["Ga", 0.8196, 0.4991, 0.9528], ["Ga", 0.7647, 0.1179, 0.6643], ["O", 0.3842, 0.34, 0.7568], ["Ba", 0.4577, 0.7716, 0.6125], ["O", 0.6419, 0.9796, 0.6425], ["Ga", 0.2967, 0.4526, 0.7672], ["O", 0.9618, 0.4736, 0.8291], ["O", 0.6729, 0.8319, 0.5755], ["O", 0.9399, 0.6943, 0.8599], ["Ba", 0.6735, 0.9121, 0.9464], ["Ba", 0.3997, 0.6101, 0.8404], ["Ba", 0.0821, 0.4313, 0.6112], ["O", 0.2968, 0.8423, 0.6561], ["Ba", 0.0902, 0.2001, 0.8889], ["O", 0.7016, 0.8596, 0.7423], ["Ba", 0.109, 0.3583, 0.6943], ["O", 0.5364, 0.3966, 0.8451], ["O", 0.3004, 0.509, 0.6485], ["Ba", 0.9991, 0.8475, 0.9309], ["O", 0.4808, 0.9833, 0.5782], ["Ba", 0.6765, 0.1183, 0.8199], ["O", 0.2822, 0.416, 0.803], ["O", 0.0146, 0.6663, 0.6247], ["Ba", 0.1884, 0.6549, 0.9291], ["O", 0.8412, 0.9506, 0.8868], ["O", 0.981, 0.685, 0.6839], ["Ba", 0.4528, 0.1006, 0.9299], ["Ba", 0.3644, 0.3608, 0.6064], ["Ba", 0.3311, 0.1365, 0.6849], ["O", 0.3494, 0.1776, 0.5752], ["Ba", 0.912, 0.8515, 0.7701], ["O", 0.6516, 0.1105, 0.6964], ["Ba", 0.656, 0.1939, 0.6052], ["O", 0.6745, 0.6937, 0.6218], ["O", 0.0204, 0.9895, 0.5766], ["O", 0.9816, 0.4804, 0.9675], ["O", 0.154, 0.3322, 0.9694], ["Ba", 0.9753, 0.4961, 0.7763], ["O", 0.5916, 0.6528, 0.6795], ["Ba", 0.7344, 0.1249, 0.7481], ["Ga", 0.433, 0.4791, 0.6674], ["Ba", 0.7751, 0.4323, 0.8767], ["O", 0.2591, 0.7683, 0.8399], ["Ba", 0.4759, 0.815, 0.6834], ["O", 0.5148, 0.9909, 0.9678], ["Ga", 0.3873, 0.9082, 0.8658], ["O", 0.9828, 0.5031, 0.5746], ["O", 0.3481, 0.3775, 0.6982], ["O", 0.1607, 0.3252, 0.5766], ["Ga", 0.5683, 0.7906, 0.7714], ["O", 0.5397, 0.9403, 0.7814], ["O", 0.2105, 0.1384, 0.8378], ["O", 0.3309, 0.1804, 0.966], ["O", 0.5633, 0.9033, 0.8596], ["O", 0.1218, 0.3283, 0.75], ["Ga", 0.1919, 0.1924, 0.7494], ["O", 0.9721, 0.1926, 0.8167], ["Ga", 0.9989, 0.3342, 0.8423], ["O", 0.3993, 0.6374, 0.7559], ["Ga", 0.9951, 0.3177, 0.9525], ["O", 0.9642, 0.9843, 0.9664], ["Ba", 0.5747, 0.5554, 0.727], ["O", 0.3039, 0.6383, 0.5764], ["O", 0.6687, 0.3676, 0.5757], ["Ba", 0.5859, 0.438, 0.7975], ["Ga", 0.9912, 0.6638, 0.5889], ["O", 0.513, 0.5236, 0.573], ["O", 0.1634, 0.8285, 0.9648], ["O", 0.5322, 0.529, 0.9683], ["O", 0.4723, 0.3423, 0.6508], ["Ba", 0.7455, 0.5433, 0.6487], ["Ba", 0.8775, 0.9897, 0.613], ["O", 0.7224, 0.3012, 0.7816], ["Ga", 0.0564, 0.6749, 0.836], ["O", 0.1435, 0.0989, 0.7825], ["Ba", 0.9049, 0.8974, 0.6935], ["O", 0.3504, 0.6643, 0.9657], ["Ga", 0.7509, 0.3098, 0.6923], ["O", 0.8367, 0.1694, 0.9681], ["O", 0.0924, 0.9508, 0.6537], ["O", 0.8084, 0.3098, 0.6571], ["O", 0.6622, 0.07, 0.9121], ["Ba", 0.8743, 0.8651, 0.843], ["O", 0.1724, 0.4098, 0.8582], ["Ga", 0.6766, 0.6692, 0.5871], ["Ga", 0.8927, 0.5672, 0.7125], ["Ga", 0.7219, 0.0304, 0.8819], ["O", 0.8392, 0.1679, 0.579], ["O", 0.07, 0.3685, 0.9203]]}, "definitions": "The barrier for holes is the channel's valence edge less the insulator's, and that for electrons is the insulator's conduction edge less the channel's. By our own rule, the glass's valence edge passes over one filled level for every 20 anions, which in oxides usually puts it 0.2 to 0.7 eV under the highest, and with nitrogen can put it further. Its conduction edge passes over up to as many empty levels that are spread over fewer than ten atoms.", "run_times": ["r²SCAN and HSE06 on the channel's crystal (8 atoms): 8 s on 16 vCPUs (Intel Xeon).", "melt, quench and vibrations of the glass with PET-MAD, 6 runs (99 atoms): 1,330 to 1,946 s each on 4 vCPUs (AMD EPYC).", "r²SCAN relaxation of the glass in the DFT code, 6 runs (99 atoms): 360 to 731 s each on 16 vCPUs (Intel Xeon).", "levels of the glass in the DFT code, once with HSE06 and twice with dielectric-dependent PBE0, 6 runs (99 atoms): 467 to 1,939 s each on 16 vCPUs (Intel Xeon).", "melt and quench of the insulator on the channel with PET-MAD, 10 runs (279 atoms): 958 to 2,612 s each on 16 vCPUs (AMD EPYC).", "r²SCAN relaxation of the stack in the DFT code, 10 runs (375 atoms): 363 to 871 s each on 16 vCPUs (Intel Xeon)."]}